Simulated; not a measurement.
{"formula": "Al5As3S3", "space_group": "Pmm2", "property": "point defect", "of": {"defect": "interstitial S"}, "method": {"name": "r²SCAN supercell at one k-point, searched from several starting structures in PBEsol, corrected for its size, and set against HSE06's band edges", "program": "VASP 6.6.1, with our DFT code for the band edges and the permittivity, and pydefect 0.10.1 for the correction"}, "notes": ["Charges from 0 to −2 were calculated, in a supercell of 55 atoms whose images lie 9.6 Å apart. There, at one mean-value k-point, away from Γ, VASP relaxed nine defect structures with PBEsol, and then, with r²SCAN, the best at each charge that the defect held. A relaxation stops, often at its first step in the second functional, once it is predicted to gain under 4 meV more in the first or 8 meV in the second, and that gain is counted. One that runs out of steps may have up to 50 meV left. The size correction (after Kumagai and Oba) uses a static permittivity of 8.0 to 9.6 by axis.", "Only its likeliest places were calculated, so a lower one may have been missed. Only the nearest neighbours are listed, so longer bonds may be left out.", "The remaining notes are on the crystal's structure and ground state.", "The gap in r²SCAN is typically 20 to 30% too narrow, by our tests."], "caution": "Some of these results are doubtful; see the notes after them.", "values": {"host_band_gap_eV": 2.31, "stable_charges": [0, -2], "further_charges_may_be_stable": true, "transition_levels": [{"charges": "0/-2", "above_valence_band_eV": 1.88, "below_conduction_band_eV": 0.42}], "formation_energy_with_fermi_level_at_valence_band_top_eV": {"0": 2.49, "-1": 5.02, "-2": 6.26}, "formation_energy_with_fermi_level_in_mid_gap_eV": 2.49, "growth_for_these_energies": {"favours_the_defect": "most", "chemical_potentials_from_elements_at_0_K_eV": {"S": -1.24}, "in_equilibrium_with": ["the phases into which the crystal would decompose, in its place", "elemental As", "solid AlAs from the Materials Project", "solid Al₂S₃ from the Materials Project"]}, "opposite_growth": {"chemical_potentials_from_elements_at_0_K_eV": {"S": -2.07}, "in_equilibrium_with": ["the phases into which the crystal would decompose, in its place", "elemental Al", "solid Al₂S₃ from the Materials Project"], "adds_to_formation_energy_eV": 0.83}}, "structure": {"cell": {"a": 3.878, "b": 11.617, "c": 5.583}, "sites": [["Al", "1a", 0, 0, 0], ["Al", "2g", 0, 0.3462, 0.0311], ["Al", "2h", 0.5, 0.1755, 0.5045], ["As", "1c", 0.5, 0, 0.2621], ["As", "2g", 0, 0.178, 0.7641], ["S", "1b", 0, 0.5, 0.8066], ["S", "2h", 0.5, 0.3367, 0.2687]], "relaxed_in": "r²SCAN", "starting_structure": "a calculated one, made by putting other elements into a structure from the Materials Project or the Crystallography Open Database and relaxing it with the learned potential PET-OMat"}, "ground_state": {"method": "r²SCAN", "program": "our DFT code", "energy_above_hull_meV_per_atom": 25, "magnetic_order": "none"}, "notes_on_the_results": {"notes": ["Aligned by the mean electrostatic potential, HSE06's valence-band top lies 0.27 eV below r²SCAN's, and its conduction-band bottom 0.07 eV above r²SCAN's, whose gap is 1.97 eV with the supercell's settings. Unless it is said below, a deep level stays put while those edges move, so its depth changes by that edge's shift.", "The level (0/−2) takes more than one electron at once (negative U), and there the charge −1 lies 0.65 eV higher.", "At a charge of −2, it has 4 Al at 2.21 to 2.40 Å. At a charge of 0, it has 1 S at 2.14 Å and 2 Al at 2.33 to 2.40 Å, and one S atom has moved 1.2 Å away from it.", "These energies put the crystal 25 meV per atom above its competing phases of other formulas, which is within the functional's error, so it is taken as level with them, which narrows the chemical potentials' range or fixes them. From its element at 0 K, whatever else that would form, it costs 1.24 eV less.", "No run was made at a positive charge, since the search stops where PBEsol shows no level of the defect's own for more holes, so such a state isn't ruled out. Not every starting structure settled in the search for a distortion that traps a hole at a charge of −2, so a lower state at a charge of −1 may have been missed.", "These further numbers aren't settled. At a charge of −1 the search for a trapped hole found one that is bound by 1.50 eV, but without the hole that structure relaxes in PBEsol to 0.19 eV below the counted one at −2. The distortion that traps the hole costs 0.58 eV, so that its light would peak at 0.22 eV."], "on_the_method": {"known_error": "This sort of defect wasn't checked systematically, but donors' levels deeper than 0.1 eV were 0.4 eV from measured ones on average, and anion vacancies' 0.6 eV; formation energies were 0.5 eV off for Schottky and Frenkel pairs, nearly all in halides, and a like calculation of neutral oxygen vacancies was 0.8 eV off."}}, "run_times": {"this_property": ["Our DFT code, r²SCAN single point (11 atoms, 32 k-points): 7 s on 4 vCPUs (AMD EPYC).", "Our DFT code, HSE06 single point with band energies (11 atoms, 32 k-points, bands at 4 k-points): 83 s on 16 vCPUs (AMD EPYC).", "Our DFT code, r²SCAN single point with band energies (11 atoms, 72 k-points, bands at 4 k-points): 14 s on 4 vCPUs (AMD EPYC).", "Our DFT code, r²SCAN DFPT Γ-point phonons, permittivity and Born charges with their ground state (11 atoms, 64 k-points, further k-points of its own for the field's response): 47 s on 16 vCPUs (AMD EPYC).", "pydefect, finite-size charge corrections, 15 runs: 2 to 4 s each on 4 vCPUs, summing to 40 s.", "Its runs, timed or not, include those on the perfect crystal, and any on an element, but not those behind its hull of competing phases."]}}